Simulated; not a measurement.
{"formula": "Ta2RuPtSn2", "space_group": "I-42d", "property": "band gap under pressure", "method": {"name": "r²SCAN, from cells of slightly less and more volume with the shape and atoms relaxed, at 0 K", "program": "dft", "known_error": "In our tests of r²SCAN on nine mostly stiff crystals without moments, the gap's dE/d ln V was on average 1.0 eV from the measured one and its dE/dP 7 meV per GPa, though a soft crystal's error per GPa can be many times that."}, "notes": ["The slopes leave out spin–orbit coupling, which can change them.", "The remaining notes are on the crystal's structure and ground state.", "In an intermetallic compound, boride, carbide or silicide of a transition metal, the gap in r²SCAN can be too wide as well as too narrow."], "caution": "Some of these results are doubtful; see the notes after them.", "values": {"gap_slope_with_pressure_meV_per_GPa": 1.4, "gap_slope_with_log_volume_eV": -0.25, "least_direct_gap_slope_with_log_volume_eV": -0.07, "hydrostatic_bulk_modulus_GPa": 183}, "structure": {"cell": {"a": 6.205, "c": 12.374}, "sites": [["Ta", "8d", 0.2424, 0.25, 0.125], ["Ru", "4a", 0, 0, 0], ["Pt", "4b", 0, 0, 0.5], ["Sn", "8d", 0.7547, 0.25, 0.125]], "relaxed_in": "r²SCAN", "starting_structure": "a calculated one from the Open Quantum Materials Database"}, "ground_state": {"method": "r²SCAN", "program": "dft", "energy_above_hull_meV_per_atom": 0, "band_gap_eV": 1.05, "band_gap_with_spin_orbit_eV": 1.0, "magnetic_order": "none"}, "notes_on_the_results": {"notes": ["With 2% less and more volume (steps of 0.02 in ln V), and the shape and atoms relaxed, the pressure changes by +3.82 and −3.49 GPa, which is a bulk modulus of 183 GPa. Each 1% of volume changes a by 0.33% and c by 0.33%.", "The r²SCAN gap changes by +5 meV when squeezed and by −6 meV when stretched, so dE/d ln V is −0.25 eV and dE/dP is 1.4 meV per GPa.", "The least direct gap changes by 0 meV when squeezed and by −2 meV when stretched, so its dE/d ln V is −0.07 eV and its dE/dP is 0.4 meV per GPa. The two sides differ, so that slope is rough.", "A slope of under 1 eV in the volume is within the method's error, so even its sign is unsure."]}, "run_times": {"this_property": ["r²SCAN relaxation in a fixed cell, 5 runs (12 atoms, 144 k-points): from 9 s (2 steps) to 16 s (3 steps) on 16 vCPUs (AMD EPYC), summing to 62 s.", "r²SCAN single point with band energies, 3 runs (12 atoms, 36 k-points, bands at 31 k-points): 17 to 19 s each on 4 vCPUs (AMD EPYC), summing to 55 s.", "Together these used 20 vCPU-minutes."]}}